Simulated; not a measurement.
{"formula": "CaRh2In", "space_group": "P4/mmm", "property": "relaxed structure and formation energy", "method": {"name": "r²SCAN", "program": "dft", "known_error": "On alloys and other crystals with few anions or none in our tests, it missed measured formation enthalpies by 0.05 eV per atom and volumes by 1.5% on average. Its competing phases and elements may have used any of our builds. Put on one zero, their energies agreed within 0.13 meV per atom in nine of ten, but about one magnetic run in fifty ended in another state."}, "notes": ["A learned potential took the relaxation's first steps, and DFT finished it. No distortion of lower symmetry was looked for, except any that an order of spins or orbitals brings, so the crystal may be unstable against one.", "The hull is built from a list of measured and predicted phases of these elements, in the same method. Most of those were relaxed by a learned potential and then loosely by DFT, which in a few left the potential's cell as it was.", "In our tests the cohesive energies of 22 transition metals missed by 0.4 eV per atom on average, and a compound carries its elements' errors in proportion.", "The states at the Fermi level are averaged over about 0.1 eV.", "The formation energy is relative to fcc Ca, fcc Rh and tetragonal In."], "values": {"formation_energy_eV_per_atom": -0.485, "energy_above_hull_meV_per_atom": 53, "cohesive_energy_eV_per_atom": 4.33, "band_gap_eV": 0.0, "states_at_fermi_level_per_eV_per_atom": 0.39, "unenhanced_sommerfeld_coefficient_mJ_per_K2_per_mol_of_atoms": 0.92, "density_g_per_cm3": 8.55, "volume_Å3_per_atom": 17.51, "magnetic_order": "none", "dimensions_of_bonding": 3, "is_polar": false, "nearest_neighbours_Å": {"Ca–Rh": 2.83, "Rh–In": 2.83}, "neighbours": {"Ca": "8 Rh at 2.83 Å, 4 In at 3.25 Å and 2 Ca at 3.31 Å", "Rh": "4 Ca at 2.83 Å, 4 In at 2.83 Å and 6 Rh (4 at 3.25 and 2 at 3.31 Å)", "In": "8 Rh at 2.83 Å, 4 Ca at 3.25 Å and 2 In at 3.31 Å"}, "lowest_mixture_of_other_formulas": [{"formula": "CaRh4In3", "space_group": "P4/mmm", "share_of_atoms": 0.4, "formation_energy_eV_per_atom": -0.547, "structure_is_from": "Alexandria"}, {"formula": "CaRhIn", "space_group": "Pnma", "share_of_atoms": 0.3, "formation_energy_eV_per_atom": -0.614, "structure_is_from": "the Materials Project"}, {"formula": "CaRh2", "space_group": "P6_3/mmc", "share_of_atoms": 0.3, "formation_energy_eV_per_atom": -0.448, "structure_is_by_analogy": true}], "energy_above_that_mixture_meV_per_atom": 53}, "structure": {"cell": {"a": 4.598, "c": 3.313}, "sites": [["Ca", "1a", 0, 0, 0], ["Rh", "2e", 0, 0.5, 0.5], ["In", "1c", 0.5, 0.5, 0]], "relaxed_in": "r²SCAN", "before_relaxation": {"source": "a calculated one from the Alexandria database", "space_group": "P4/mmm", "cell": {"a": 4.64, "c": 3.344}, "sites": [["Ca", "1a", 0, 0, 0], ["Rh", "2e", 0, 0.5, 0.5], ["In", "1c", 0.5, 0.5, 0]]}}, "notes_on_the_results": {"notes": ["Another structure of this formula, one built by analogy with a form of MgRh₂In, in space group Fm-3m, lies 7 meV per atom above the crystal.", "No lower state came from starting with parallel spins."]}, "run_times": {"relaxation_and_ground_state": ["The learned potential PET-MAD, first guess at the structure, which DFT may not use (4 atoms): 12 s on 4 vCPUs (Intel Xeon).", "r²SCAN single point, 4 runs (4 atoms): from 4 s (432 k-points, light settings) to 7 s (432 k-points, spin-polarised, light settings) on 4 vCPUs (AMD EPYC), summing to 22 s.", "r²SCAN relaxation (4 atoms, 504 k-points, 4 steps): 8 s on 4 vCPUs (AMD EPYC).", "r²SCAN relaxation (4 atoms, 2,800 k-points, 4 steps): 11 s on 16 vCPUs (AMD EPYC).", "r²SCAN single point with band energies (4 atoms, 576 k-points, bands at 282 k-points): 9 s on 4 vCPUs (AMD EPYC).", "Together these used 6.3 vCPU-minutes."]}}